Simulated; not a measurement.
{"material": "CoAl(110) on ZrO₂(101) (tetragonal zirconia structure)", "family": "metal films on oxides and halides", "design": {"metal": "CoAl(110)", "substrate": "t-ZrO2(101)"}, "interface": "CoAl(110) on ZrO₂(101) (tetragonal zirconia structure)", "metal_structure": "caesium chloride", "model": "A clean film on a clean face, at 0 K. It is strained to a common cell with at least six of its atoms to a layer, and never to a smaller one or a multiple of that, even where the two lattices match, so it usually meets the face at many different sites. The work of adhesion is the work to part them, or twice the metal's surface energy if that is less. The contact angle follows from it by the Young–Dupré equation.", "method": "r²SCAN+rVV10 with PAW at 450 eV, in the DFT code. The learned potential PET-MAD searched for the face's reconstruction and the film's placing, and DFT relaxed the lowest that it found, with the ceramic's lower half held and the film's outer layers rigid. There is no dipole correction. Each material's crystal and surface energy, and an insulator's band edges, were calculated once beforehand, and aren't among this design's timed runs.", "check_against_measurements": {"summary": "The work of adhesion was compared with published wetting, mostly read at second hand (Harding 1970, Ogino 1973, Li 1992, Gladkikh 2015, and others). Nearly all is of liquid drops, whose works were divided by 0.78, the median ratio of the liquids' measured tensions to the calculated surface energies. On 46 pairs, changes were 0.73 J/m² off, against 0.84 for predicting none, but changes of substrate alone were no better than predicting none, and Fe, Co and Ni on silica came out about 1 J/m² too low. So the least change is supported only for a change of metal. A single contact angle, fitted to all pairs, does better, at 0.60. Pairs that reacted in the laboratory were left out, though some are allowed here, such as Ti on MgO. The angle was not scored, and the height and the barrier are unchecked. Three pairs that were found later, on Y₂O₃ and BaTiO₃, were missed by 0.4 to 0.6 J/m², and leave those figures nearly as they are. Only 16 of the listed crystals were compared, so the rest are unchecked, as are films of Sb, Bi and compounds.", "properties": {"work of adhesion": {"bar": "missed, with an error in a change of 0.73 J/m² where at most 0.45 was allowed, and 73% of signs right where 80% were needed", "least_change_taken_as_resolved": "0.8 J/m²"}}, "failed": {"a work of adhesion's change between two substrates": "an error in a change of 0.68 J/m², against a bar of 0.45 and 0.60 for predicting no change"}}, "warnings": ["The film is perfectly ordered, and none of its elements is let gather at a face. Its contact angle is only formal."], "work_of_adhesion_J_per_m2": 1.35, "work_to_part_J_per_m2": 1.35, "work_to_part_before_sides_relax_J_per_m2": 2.11, "work_to_part_by_PET_MAD_J_per_m2": 1.05, "given_back_as_sides_relax_J_per_m2": {"film": 0.26, "ceramic": 0.5}, "contact_angle_degrees": 120, "metal_surface_energy_J_per_m2": 2.67, "ceramic_surface_energy_mean_of_both_faces_J_per_m2": 1.48, "first_layer_above_highest_ceramic_atom_angstrom": 1.5, "first_layer_to_nearest_ceramic_atom": {"Al–O": {"least_angstrom": 1.91, "mean_angstrom": 2.24, "film_atoms": 8, "film_atoms_near_the_least": 5, "near_means_within_angstrom": 0.35}, "Al–Zr": {"least_angstrom": 2.92, "mean_angstrom": 3.07, "film_atoms": 8, "film_atoms_near_the_least": 7, "near_means_within_angstrom": 0.35}, "Co–O": {"least_angstrom": 1.98, "mean_angstrom": 2.34, "film_atoms": 8, "film_atoms_near_the_least": 5, "near_means_within_angstrom": 0.35}, "Co–Zr": {"least_angstrom": 2.7, "mean_angstrom": 3.0, "film_atoms": 8, "film_atoms_near_the_least": 5, "near_means_within_angstrom": 0.35}}, "in_the_top_angstrom_of_a_cell_of_the_bare_face": "2 O and 2 Zr", "area_angstrom2": 90.9, "film_principal_strains": [0.0388, -0.0263], "angle_as_laid_between_film_shortest_in_plane_bond_and_face_shortest_repeat_degrees": 41.3, "k_mesh": [3, 3, 1], "electron_barrier_with_HSE06_edges_eV": 1.59, "ceramic_HSE06_gap_on_its_mesh_eV": 5.71, "barrier_range_over_the_middle_atoms_eV": 0.68, "barrier_definition": "The bulk's HSE06 conduction edge, lined up on the electrostatic potential at the slab's middle atoms, less the slab's r²SCAN+rVV10 Fermi level. The range is the span of those atoms' line-ups. That span is between single sites of a thin, relaxed slab, and isn't the mean's error. In 173 test designs the innermost atoms alone moved the mean by at most about 0.25 eV.", "bulk_HSE06_and_r2SCAN_edges_seconds_on_16_CPUs": 43, "crystals": ["CoAl is indexed in Pm-3m, with a = 2.818 Å, as DFT relaxed it. It started from the Materials Project's entry mp-284, which PET-MAD relaxed first."], "structure_relaxed_by_PET_MAD": {"cell_angstrom": [[-6.321, 7.187, 0.0], [-6.321, -7.187, 0.0], [0.0, 0.0, 26.526]], "elements": ["O", "O", "O", "O", "O", "O", "O", "O", "Zr", "Zr", "Zr", "Zr", "Zr", "Zr", "Zr", "Zr", "O", "O", "O", "O", "O", "O", "O", "O", "O", "O", "O", "O", "O", "O", "O", "O", "Zr", "Zr", "Zr", "Zr", "Zr", "Zr", "Zr", "Zr", "O", "O", "O", "O", "O", "O", "O", "O", "O", "O", "O", "O", "O", "O", "O", "O", "Zr", "Zr", "Zr", "Zr", "Zr", "Zr", "Zr", "Zr", "O", "O", "O", "O", "O", "O", "O", "O", "Al", "Al", "Al", "Al", "Al", "Al", "Al", "Al", "Co", "Co", "Co", "Co", "Co", "Co", "Co", "Co", "Al", "Al", "Al", "Al", "Al", "Al", "Al", "Al", "Co", "Co", "Co", "Co", "Co", "Co", "Co", "Co", "Al", "Al", "Al", "Al", "Al", "Al", "Al", "Al", "Co", "Co", "Co", "Co", "Co", "Co", "Co", "Co", "Al", "Al", "Al", "Al", "Al", "Al", "Al", "Al", "Co", "Co", "Co", "Co", "Co", "Co", "Co", "Co"], "positions_angstrom": [[-7.342, -1.609, 5.5], [-7.342, -5.202, 5.5], [-7.342, 1.985, 5.5], [-7.342, 5.578, 5.5], [-4.515, 3.638, 5.751], [-4.515, 0.044, 5.751], [-10.836, 0.044, 5.751], [-4.515, -3.549, 5.751], [-5.489, 5.466, 6.36], [-5.489, 1.873, 6.36], [-5.489, -5.314, 6.36], [-5.489, -1.721, 6.36], [-8.568, -3.668, 6.455], [-2.247, -0.074, 6.455], [-8.568, -0.074, 6.455], [-8.568, 3.52, 6.455], [-9.403, -1.803, 7.049], [-3.082, 1.79, 7.049], [-9.403, 1.79, 7.049], [-3.082, -1.803, 7.049], [-6.687, -3.484, 7.276], [-0.366, 0.109, 7.276], [-6.687, 0.109, 7.276], [-6.687, 3.703, 7.276], [-5.256, 5.488, 8.438], [-5.256, 1.894, 8.438], [-5.256, -5.293, 8.438], [-5.256, -1.7, 8.438], [-8.82, -3.594, 8.737], [-2.499, -0.0, 8.737], [-8.82, 0.0, 8.737], [-8.82, 3.594, 8.737], [-9.674, -1.797, 9.327], [-3.353, 1.797, 9.327], [-9.674, 1.797, 9.327], [-3.353, -1.797, 9.327], [-6.514, -3.594, 9.327], [-0.192, -0.0, 9.327], [-6.514, 0.0, 9.327], [-6.514, 3.594, 9.327], [-7.402, -1.793, 9.887], [-7.333, -5.399, 9.992], [-7.316, 1.791, 10.05], [-7.416, 5.389, 9.958], [-4.691, 3.735, 10.183], [-4.59, 0.112, 10.262], [-10.901, 0.11, 10.206], [-4.687, -3.512, 10.24], [-9.53, -1.79, 11.426], [-3.082, 2.228, 11.402], [-9.434, 2.048, 11.438], [-3.236, -1.851, 11.461], [-6.84, -3.55, 11.861], [-0.407, -0.074, 11.667], [-6.745, -0.138, 11.71], [-6.776, 3.654, 11.823], [-7.736, -1.841, 12.445], [-7.584, -5.466, 12.366], [-7.534, 1.68, 12.288], [-7.66, 5.445, 12.3], [-4.535, 3.599, 12.21], [-4.578, -0.142, 12.342], [-10.721, -0.013, 12.244], [-4.454, -3.619, 12.319], [-5.187, 5.436, 13.096], [-5.339, 1.736, 12.806], [-5.385, -5.464, 12.767], [-5.322, -1.858, 13.152], [-9.246, -3.29, 13.554], [-2.645, 0.177, 12.949], [-8.855, 0.164, 13.064], [-9.066, 3.852, 13.53], [-14.086, -4.934, 15.197], [-11.725, 1.42, 14.805], [-10.989, -1.356, 14.969], [-14.8, -2.29, 15.069], [-18.791, -3.165, 15.077], [-15.541, 0.39, 14.838], [-19.577, -0.448, 15.124], [-16.357, 3.112, 15.09], [-12.47, -3.191, 15.163], [-16.467, -3.996, 15.144], [-15.681, -6.784, 14.959], [-13.268, -0.472, 15.172], [-17.234, -1.344, 15.066], [-13.999, 2.192, 15.192], [-18.116, 1.408, 14.8], [-14.707, 4.894, 15.056], [-12.039, -4.516, 17.037], [-16.029, -5.407, 17.024], [-8.924, -0.902, 16.998], [-12.843, -1.807, 17.064], [-16.823, -2.679, 17.06], [-13.627, 0.877, 17.07], [-17.597, 0.017, 16.983], [-14.432, 3.588, 17.076], [-14.446, -3.593, 17.096], [-12.026, 2.674, 17.056], [-11.255, 0.007, 17.021], [-15.267, -0.89, 17.031], [-19.2, -1.796, 17.072], [-16.001, 1.766, 17.034], [-13.632, -6.299, 17.083], [-10.471, -2.701, 17.027], [-14.036, -4.948, 19.034], [-11.666, 1.34, 19.034], [-10.876, -1.355, 19.034], [-14.826, -2.253, 19.034], [-18.777, -3.152, 19.034], [-15.616, 0.442, 19.034], [-19.567, -0.456, 19.034], [-16.406, 3.137, 19.034], [-12.456, -3.152, 19.034], [-16.406, -4.05, 19.034], [-15.616, -6.745, 19.034], [-13.246, -0.456, 19.034], [-17.196, -1.355, 19.034], [-14.036, 2.239, 19.034], [-17.987, 1.34, 19.034], [-14.826, 4.934, 19.034], [-12.061, -4.499, 21.026], [-16.011, -5.398, 21.026], [-8.9, -0.906, 21.026], [-12.851, -1.804, 21.026], [-16.802, -2.702, 21.026], [-13.641, 0.891, 21.026], [-17.592, -0.007, 21.026], [-14.431, 3.586, 21.026], [-14.431, -3.601, 21.026], [-12.061, 2.688, 21.026], [-11.27, -0.007, 21.026], [-15.221, -0.906, 21.026], [-19.172, -1.804, 21.026], [-16.011, 1.79, 21.026], [-13.641, -6.296, 21.026], [-10.48, -2.702, 21.026]]}, "structure_relaxed_by_DFT": {"cell_angstrom": [[-6.321, 7.187, 0.0], [-6.321, -7.187, 0.0], [0.0, 0.0, 26.526]], "elements": ["O", "O", "O", "O", "O", "O", "O", "O", "Zr", "Zr", "Zr", "Zr", "Zr", "Zr", "Zr", "Zr", "O", "O", "O", "O", "O", "O", "O", "O", "O", "O", "O", "O", "O", "O", "O", "O", "Zr", "Zr", "Zr", "Zr", "Zr", "Zr", "Zr", "Zr", "O", "O", "O", "O", "O", "O", "O", "O", "O", "O", "O", "O", "O", "O", "O", "O", "Zr", "Zr", "Zr", "Zr", "Zr", "Zr", "Zr", "Zr", "O", "O", "O", "O", "O", "O", "O", "O", "Al", "Al", "Al", "Al", "Al", "Al", "Al", "Al", "Co", "Co", "Co", "Co", "Co", "Co", "Co", "Co", "Al", "Al", "Al", "Al", "Al", "Al", "Al", "Al", "Co", "Co", "Co", "Co", "Co", "Co", "Co", "Co", "Al", "Al", "Al", "Al", "Al", "Al", "Al", "Al", "Co", "Co", "Co", "Co", "Co", "Co", "Co", "Co", "Al", "Al", "Al", "Al", "Al", "Al", "Al", "Al", "Co", "Co", "Co", "Co", "Co", "Co", "Co", "Co"], "positions_angstrom": [[-7.342, -1.609, 5.5], [-7.342, -5.202, 5.5], [-7.342, 1.985, 5.5], [-7.342, 5.578, 5.5], [-4.515, 3.638, 5.751], [-4.515, 0.044, 5.751], [-10.836, 0.044, 5.751], [-4.515, -3.549, 5.751], [-5.489, 5.466, 6.36], [-5.489, 1.873, 6.36], [-5.489, -5.314, 6.36], [-5.489, -1.721, 6.36], [-8.568, -3.668, 6.455], [-2.247, -0.074, 6.455], [-8.568, -0.074, 6.455], [-8.568, 3.52, 6.455], [-9.403, -1.803, 7.049], [-3.082, 1.79, 7.049], [-9.403, 1.79, 7.049], [-3.082, -1.803, 7.049], [-6.687, -3.484, 7.276], [-0.366, 0.109, 7.276], [-6.687, 0.109, 7.276], [-6.687, 3.703, 7.276], [-5.256, 5.488, 8.438], [-5.256, 1.894, 8.438], [-5.256, -5.293, 8.438], [-5.256, -1.7, 8.438], [-8.82, -3.594, 8.737], [-2.499, 0.0, 8.737], [-8.82, 0.0, 8.737], [-8.82, 3.594, 8.737], [-9.674, -1.797, 9.327], [-3.353, 1.797, 9.327], [-9.674, 1.797, 9.327], [-3.353, -1.797, 9.327], [-6.514, -3.594, 9.327], [-0.192, 0.0, 9.327], [-6.514, 0.0, 9.327], [-6.514, 3.594, 9.327], [-7.415, -1.788, 9.829], [-7.36, -5.409, 9.891], [-7.323, 1.787, 10.023], [-7.412, 5.388, 9.93], [-4.688, 3.708, 10.17], [-4.592, 0.111, 10.239], [-10.902, 0.109, 10.201], [-4.673, -3.535, 10.216], [-9.537, -1.8, 11.402], [-3.068, 2.219, 11.409], [-9.412, 2.057, 11.442], [-3.243, -1.837, 11.424], [-6.85, -3.567, 11.788], [-0.421, -0.066, 11.682], [-6.747, -0.165, 11.68], [-6.777, 3.645, 11.814], [-7.739, -1.866, 12.459], [-7.581, -5.463, 12.442], [-7.524, 1.648, 12.281], [-7.673, 5.434, 12.318], [-4.526, 3.575, 12.206], [-4.577, -0.183, 12.315], [-10.737, -0.046, 12.233], [-4.437, -3.631, 12.301], [-5.194, 5.425, 13.109], [-5.336, 1.704, 12.765], [-5.362, -5.474, 12.77], [-5.341, -1.895, 13.129], [-9.269, -3.209, 13.532], [-2.668, 0.147, 12.954], [-8.856, 0.12, 13.022], [-9.1, 3.996, 13.52], [-14.063, -4.924, 15.189], [-11.688, 1.428, 14.792], [-10.979, -1.341, 14.97], [-14.796, -2.264, 15.08], [-18.786, -3.191, 15.068], [-15.535, 0.392, 14.83], [-19.555, -0.443, 15.133], [-16.308, 3.106, 15.07], [-12.467, -3.171, 15.118], [-16.446, -3.972, 15.105], [-15.634, -6.782, 14.922], [-13.258, -0.46, 15.157], [-17.251, -1.336, 15.05], [-13.974, 2.156, 15.157], [-18.1, 1.418, 14.756], [-14.686, 4.893, 15.053], [-12.028, -4.507, 17.006], [-16.018, -5.4, 16.991], [-8.914, -0.897, 16.983], [-12.826, -1.808, 17.043], [-16.808, -2.678, 17.04], [-13.614, 0.874, 17.058], [-17.588, 0.012, 16.972], [-14.416, 3.57, 17.049], [-14.43, -3.588, 17.074], [-12.013, 2.671, 17.04], [-11.243, 0.009, 17.001], [-15.256, -0.882, 17.015], [-19.189, -1.804, 17.051], [-16.004, 1.766, 17.007], [-13.627, -6.294, 17.059], [-10.454, -2.7, 16.991], [-14.028, -4.949, 19.01], [-11.658, 1.34, 19.01], [-10.868, -1.356, 19.01], [-14.819, -2.254, 19.01], [-18.769, -3.152, 19.01], [-15.609, 0.441, 19.01], [-19.56, -0.457, 19.01], [-16.399, 3.136, 19.01], [-12.448, -3.152, 19.01], [-16.399, -4.051, 19.01], [-15.609, -6.746, 19.01], [-13.238, -0.457, 19.01], [-17.189, -1.356, 19.01], [-14.028, 2.238, 19.01], [-17.979, 1.34, 19.01], [-14.819, 4.933, 19.01], [-12.053, -4.5, 21.003], [-16.004, -5.398, 21.003], [-8.893, -0.906, 21.003], [-12.843, -1.805, 21.003], [-16.794, -2.703, 21.003], [-13.633, 0.89, 21.003], [-17.584, -0.008, 21.003], [-14.424, 3.585, 21.003], [-14.424, -3.602, 21.003], [-12.053, 2.687, 21.003], [-11.263, -0.008, 21.003], [-15.214, -0.906, 21.003], [-19.164, -1.805, 21.003], [-16.004, 1.789, 21.003], [-13.633, -6.297, 21.003], [-10.473, -2.703, 21.003]]}, "notes_on_the_results": {"warnings": ["The ceramic's top, from which the height is taken, is at its highest O, and 0.39 Å above the bare face's. Of the atoms in its outer 1 Å, 4 of 8 O have risen by 0.20 to 0.39 Å, 3 of 8 Zr have risen by 0.12 to 0.27 Å and 4 of 8 O have sunk by 0.12 to 0.19 Å. The rest have kept their heights within 0.1 Å."]}, "run_times": ["search of a film's placings with PET-MAD (136 atoms): 157 s on 16 vCPUs (AMD EPYC).", "r²SCAN+rVV10 relaxation of a slab, 5 runs (64 to 136 atoms): 29 to 457 s each on 16 vCPUs (AMD EPYC, Intel Xeon).", "r²SCAN+rVV10 levels of a slab (136 atoms): 104 s on 16 vCPUs (Intel Xeon)."]}